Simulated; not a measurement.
{"formula": "MnPt6Cu", "space_group": "P4/mmm", "property": "relaxed structure and formation energy", "method": {"name": "r²SCAN", "program": "our DFT code", "known_error": "On magnetic metals in our tests, it missed measured formation enthalpies by 0.08 eV per atom and volumes by 2% on average. Its competing phases and elements may have used any of our builds. Put on one zero, their energies agreed within 0.13 meV per atom in nine of ten, but about one magnetic run in fifty ended in another state."}, "notes": ["A learned potential took the relaxation's first steps, and DFT finished it. No distortion of lower symmetry was looked for, except any that an order of spins or orbitals brings, so the crystal may be unstable against one.", "The values with spin–orbit coupling rest on a further run, with no atom moved and the spins started along c. All the others leave it out. In our tests on six compounds, our DFT code and VASP differed by 0.01 eV per atom on average in the coupling's effect on the formation energy.", "The hull is built from a list of measured and predicted phases of these elements, in the same method. Most of those were relaxed by a learned potential and then loosely by DFT, which in a few left the potential's cell as it was.", "In our tests the cohesive energies of 22 transition metals missed by 0.4 eV per atom on average, and a compound carries its elements' errors in proportion.", "The states at the Fermi level are averaged over about 0.1 eV.", "A label such as Pt1 counts that element's sites, in the structure's order.", "The formation energy is relative to antiferromagnetic δ-Mn (lower in r²SCAN than its usual form), fcc Pt and fcc Cu.", "r²SCAN can give a metal moments that are too large, or that the real one lacks, and can choose the wrong order."], "caution": "Some of these results are doubtful; see the notes after them.", "structure": {"cell": {"a": 3.89, "c": 7.764}, "sites": [["Mn", "1a", 0, 0, 0], ["Pt", "1c", 0.5, 0.5, 0], ["Pt", "1d", 0.5, 0.5, 0.5], ["Pt", "4i", 0, 0.5, 0.2524], ["Cu", "1b", 0, 0, 0.5]], "relaxed_in": "r²SCAN", "before_relaxation": {"source": "a calculated one from the Alexandria database", "space_group": "P4/mmm", "cell": {"a": 3.92, "c": 7.815}, "sites": [["Mn", "1a", 0, 0, 0], ["Pt", "1c", 0.5, 0.5, 0], ["Pt", "1d", 0.5, 0.5, 0.5], ["Pt", "4i", 0, 0.5, 0.2508], ["Cu", "1b", 0, 0, 0.5]]}}, "values": {"formation_energy_eV_per_atom": -0.326, "energy_above_hull_meV_per_atom": 1, "cohesive_energy_eV_per_atom": 5.48, "band_gap_eV": 0.0, "states_at_fermi_level_per_eV_per_atom": 0.81, "unenhanced_sommerfeld_coefficient_mJ_per_K2_per_mol_of_atoms": 1.9, "density_g_per_cm3": 18.22, "volume_Å3_per_atom": 14.69, "magnetic_order": "antiferromagnetic", "kind_of_order_is_decided_in_this_method": true, "net_moment_μB_per_formula_unit": 0.0, "formation_energy_with_spin_orbit_eV_per_atom": -0.307, "band_gap_with_spin_orbit_eV": 0.0, "states_at_fermi_level_with_spin_orbit_per_eV_per_atom": 0.84, "dimensions_of_bonding": 3, "is_polar": false, "nearest_neighbours_Å": {"Pt–Cu": 2.73, "Pt–Pt": 2.73, "Mn–Pt": 2.75}, "neighbours": {"Mn": "12 Pt (4 at 2.75 and 8 at 2.76 Å) [cuboctahedron]", "Pt1": "4 Mn at 2.75 Å and 8 Pt at 2.76 Å [cuboctahedron]", "Pt2": "8 Pt at 2.73 Å and 4 Cu at 2.75 Å [cuboctahedron]", "Pt3": "8 Pt (2 at 2.73, 4 at 2.75 and 2 at 2.76 Å), 2 Cu at 2.73 Å and 2 Mn at 2.76 Å [cuboctahedron]", "Cu": "12 Pt (8 at 2.73 and 4 at 2.75 Å) [cuboctahedron]"}, "shortest_distances_of_other_pairs_Å": {"Mn–Cu": 3.88, "Mn–Mn": 3.89, "Cu–Cu": 3.89}, "lowest_mixture_of_other_formulas": [{"formula": "Pt3Cu", "space_group": "Cmmm", "share_of_atoms": 0.5, "formation_energy_eV_per_atom": -0.141, "structure_is_from": "Alexandria"}, {"formula": "MnPt3", "space_group": "Pm-3m", "share_of_atoms": 0.5, "formation_energy_eV_per_atom": -0.515, "structure_is_from": "the Materials Project"}], "energy_above_that_mixture_meV_per_atom": 1}, "notes_on_the_results": {"notes": ["Learned potentials relaxed some other structures of this formula and put them higher, and DFT didn't calculate them, so one may still be lower. The nearest is in space group Fm-3m, and is estimated to lie about 15 meV per atom higher.", "The relaxed crystal is itself among the listed phases, one from Alexandria."]}, "run_times": {"relaxation_and_ground_state": ["The learned potential PET-OMat, first guess at the structure, which DFT may not use (8 atoms): 14 s on 4 vCPUs (AMD EPYC).", "Our DFT code, r²SCAN single point, 9 runs (spin-polarised): from 9 s (8 atoms, 72 k-points) to 28 s (8 atoms, 810 k-points) on 4 vCPUs, summing to 2.7 min.", "Our DFT code, r²SCAN single point, 3 runs (16 atoms, spin-polarised): from 12 s (150 k-points, light settings) to 24 s (392 k-points) on 16 vCPUs (AMD EPYC), summing to 50 s.", "Our DFT code, r²SCAN relaxation, 2 runs (8 atoms, spin-polarised): 10 s (300 k-points, 5 steps) and 16 s (810 k-points, 4 steps) on 16 vCPUs (AMD EPYC).", "Our DFT code, r²SCAN single point with band energies (16 atoms, 392 k-points, bands at 111 k-points, spin-polarised): 43 s on 16 vCPUs (AMD EPYC).", "Our DFT code, r²SCAN single point with density of states (16 atoms, 98 k-points, 784-point k-mesh for the density of states, spin-polarised): 21 s on 16 vCPUs (AMD EPYC).", "Our DFT code, r²SCAN+SOC single point with density of states (16 atoms, 98 k-points, 784-point k-mesh for the density of states): 74 s on 16 vCPUs (AMD EPYC).", "Together these used 69 vCPU-minutes."]}}